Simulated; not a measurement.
{"formula": "LiPb2GaBr6", "space_group": "R3", "property": "relaxed structure and formation energy", "method": {"name": "r²SCAN+rVV10", "program": "dft"}, "notes": ["A learned potential took the relaxation's first steps, and DFT finished it. No distortion of lower symmetry was looked for, except any that an order of spins or orbitals brings, so the crystal may be unstable against one.", "The values with spin–orbit coupling rest on a further run, with no atom moved. All the others leave it out. In our tests on four compounds of Pb, formation energies lay 0.12 eV per atom below measured enthalpies on average without the coupling, and 0.03 below with it.", "The hull is built from a list of measured and predicted phases of these elements, in the same method. Most of those were relaxed by a learned potential and then loosely by DFT, which in a few left the potential's cell as it was.", "Without spin–orbit coupling, which lowers free atoms of Tl, Pb, Bi and Po, the cohesive energy is too high.", "A label such as Pb1 counts that element's sites, in the structure's order.", "The formation energy is relative to bcc Li, fcc Pb, α-Ga and solid Br₂.", "Our list of phases has no other structure of this formula, so none was compared.", "Without spin–orbit coupling, the gap in r²SCAN+rVV10 of a halide of Tl or Pb is typically about 10% too narrow.", "With spin–orbit coupling a gap in r²SCAN+rVV10 is usually too narrow, so it needn't be nearer the real one than the gap without."], "values": {"formation_energy_eV_per_atom": -1.029, "energy_above_hull_meV_per_atom": 84, "cohesive_energy_eV_per_atom": 3.0, "band_gap_eV": 2.72, "gap_is_direct": false, "least_direct_gap_eV": 2.89, "density_g_per_cm3": 5.04, "volume_Å3_per_atom": 31.99, "magnetic_order": "none", "formation_energy_with_spin_orbit_eV_per_atom": -0.971, "band_gap_with_spin_orbit_eV": 1.84, "least_direct_gap_with_spin_orbit_eV": 2.1, "dimensions_of_bonding": 3, "is_polar": true, "nearest_neighbours_Å": {"Li–Br": 2.71, "Ga–Br": 2.95, "Pb–Br": 3.01}, "neighbours": {"Li": "6 Br (3 at 2.71 and 3 at 2.82 Å) [LiBr₆ octahedron, angles 85 to 94°]", "Pb1": "6 Br (3 at 3.01 and 3 at 3.06 Å) [PbBr₆ octahedron, angles 77 to 100°]", "Pb2": "6 Br (3 at 3.01 and 3 at 3.03 Å) [PbBr₆ octahedron, angles 80 to 99°]", "Ga": "6 Br (3 at 2.95 and 3 at 3.22 Å) [GaBr₆ octahedron, angles 83 to 97°]", "Br1": "1 Li at 2.82 Å, 1 Ga at 2.95 Å and 2 Pb at 3.01 and 3.06 Å", "Br2": "1 Li at 2.71 Å, 2 Pb at 3.01 and 3.03 Å and 1 Ga at 3.22 Å"}, "shortest_distances_of_other_pairs_Å": {"Pb–Ga": 3.87, "Li–Pb": 3.91}, "lowest_mixture_of_other_formulas": [{"formula": "PbBr2", "space_group": "Pnma", "share_of_atoms": 0.6, "formation_energy_eV_per_atom": -1.055, "structure_is_from": "the Materials Project"}, {"formula": "LiGaBr3", "space_group": "P2_1/m", "share_of_atoms": 0.25, "formation_energy_eV_per_atom": -1.228, "structure_is_from": "the Materials Project"}, {"formula": "LiBr", "space_group": "Fm-3m", "share_of_atoms": 0.1, "formation_energy_eV_per_atom": -1.736, "structure_is_from": "the Materials Project"}, {"formula": "Ga", "share_of_atoms": 0.05}], "energy_above_that_mixture_meV_per_atom": 84}, "structure": {"cell": {"a": 7.378, "c": 20.359}, "sites": [["Li", "3a", 0, 0, 0], ["Pb", "3a", 0, 0, 0.192], ["Pb", "3a", 0, 0, 0.6829], ["Ga", "3a", 0, 0, 0.4927], ["Br", "9b", 0.0076, 0.7066, 0.0873], ["Br", "9b", 0.0338, 0.3481, 0.5952]], "relaxed_in": "r²SCAN+rVV10", "before_relaxation": {"source": "a calculated one from the Alexandria database", "space_group": "R3", "cell": {"a": 7.538, "c": 20.601}, "sites": [["Li", "3a", 0, 0, 0], ["Pb", "3a", 0, 0, 0.1918], ["Pb", "3a", 0, 0, 0.6844], ["Ga", "3a", 0, 0, 0.4921], ["Br", "9b", 0.0022, 0.7088, 0.0882], ["Br", "9b", 0.0302, 0.3391, 0.5955]]}}, "notes_on_the_results": {"notes": ["Through its 6 Br, Li shares a face with 1 Pb, edges with 3 Pb, and corners with 3 Pb and 6 Ga. Through its 6 Br, Pb1 shares a face with 1 Li, edges with 3 Ga, and corners with 3 Li and 6 Pb (Pb–Br–Pb 124 to 133°). Through its 6 Br, Pb2 shares a face with 1 Ga, edges with 3 Li, and corners with 6 Pb (Pb–Br–Pb 124 to 133°) and 3 Ga. Through its 6 Br, Ga shares a face with 1 Pb, edges with 3 Pb, and corners with 6 Li and 3 Pb.", "No moments survive from a start with parallel spins.", "The band gap is indirect, from the zone-boundary point k = (0, 0, 1.5) to the zone-boundary point k = (0, 0.5, 1). The least direct gap lies at the zone-boundary point k = (0, 0.5, 1). Here k is in the reciprocal axes of the conventional cell."], "on_the_method": {"known_error": "On compounds with a large volume per atom in our tests, it missed measured formation enthalpies by 0.06 eV per atom and volumes by 1.7% on average. Its competing phases and elements may have used any of our builds. Put on one zero, their energies agreed within 0.13 meV per atom in nine of ten, but about one magnetic run in fifty ended in another state."}}, "run_times": {"relaxation_and_ground_state": ["The learned potential PET-MAD, first guess at the structure, which DFT may not use (10 atoms): 18 s on 4 vCPUs (AMD EPYC).", "r²SCAN+rVV10 single point, 2 runs (10 atoms): 8 s (25 k-points) and 16 s (3×3×3 k-mesh, spin-polarised) on 4 vCPUs (Intel Xeon).", "r²SCAN+rVV10 relaxation (10 atoms, 3×3×3 k-mesh, 9 steps): 27 s on 4 vCPUs (Intel Xeon).", "r²SCAN+rVV10 relaxation (10 atoms, 5×5×5 k-mesh, 2 steps): 10 s on 16 vCPUs (Intel Xeon).", "r²SCAN+rVV10 single point with band energies (10 atoms, 3×3×3 k-mesh, bands at 52 k-points): 8 s on 16 vCPUs (Intel Xeon).", "r²SCAN+rVV10 single point with band energies, 2 runs (10 atoms, 3×3×3 k-mesh): 11 s (bands at 15 k-points) and 20 s (bands at 30 k-points) on 4 vCPUs (Intel Xeon).", "r²SCAN+rVV10+SOC single point with band energies, 2 runs (10 atoms, 25 k-points): 6 s (with a search for the band edges over many further k-points) and 11 s (bands at 10 k-points) on 16 vCPUs.", "Together these used 16 vCPU-minutes."]}}